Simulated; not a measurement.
{"formula": "ErAu3Al7", "space_group": "R-3c", "property": "Raman spectrum", "method": {"name": "harmonic modes at Γ, from force constants by perturbation theory in r²SCAN", "program": "Our DFT code, with our own scripts for the modes and their symmetries", "known_error": "In our tests on 8 metals, half of 23 measured Raman lines were met within 2.1%, but three were 13 to 15% off."}, "notes": ["The lines' areas aren't calculated.", "The k-points can move a metal's low modes far: in our tests a denser mesh raised one by half in one metal, and made a large imaginary one real in another.", "Our tests of these vibrations against measurement had no crystal with a partly filled 4f shell in the core.", "The values leave out spin–orbit coupling.", "The remaining notes are on the crystal's structure and ground state.", "Er is calculated as trivalent, with its 4f electrons held in the core, so their moment and levels are left out. Its PAW file is pslibrary's, regenerated with an added f projector that was set by agreement with VASP.", "The ground state's values with spin–orbit coupling are our DFT code's without it, plus the changes that VASP finds in r²SCAN, since our DFT code can't add it with our PAW files that hold 4f electrons in the core."], "caution": "Some of these results are doubtful; see the notes after them.", "structure": {"cell": {"a": 8.032, "c": 20.919}, "sites": [["Er", "6b", 0, 0, 0], ["Au", "18e", 0.3258, 0, 0.25], ["Al", "6a", 0, 0, 0.25], ["Al", "36f", 0.0101, 0.2053, 0.1371]], "relaxed_in": "r²SCAN", "starting_structure": "a measured one from the Crystallography Open Database"}, "values": {"lines_allowed_by_symmetry": 14, "strongest_line_cm-1": null, "strongest_line_percent_of_area": null, "strongest_line_efficiency_1e-9_per_cm_per_sr": null, "total_efficiency_1e-9_per_cm_per_sr": null, "lines": [{"frequency_cm-1": 75, "symmetry": "Eg", "kinetic_energy_and_motion": "Au 96%"}, {"frequency_cm-1": 96, "symmetry": "A1g", "kinetic_energy_and_motion": "Au 95%"}, {"frequency_cm-1": 97, "symmetry": "Eg", "kinetic_energy_and_motion": "Au 93%"}, {"frequency_cm-1": 112, "symmetry": "Eg", "kinetic_energy_and_motion": "Au 92%"}, {"frequency_cm-1": 135, "symmetry": "Eg", "kinetic_energy_and_motion": "Al 99%"}, {"frequency_cm-1": 192, "symmetry": "Eg", "kinetic_energy_and_motion": "Al 95%"}, {"frequency_cm-1": 232, "symmetry": "A1g", "kinetic_energy_and_motion": "Al 100%"}, {"frequency_cm-1": 247, "symmetry": "Eg", "kinetic_energy_and_motion": "Al 97%"}, {"frequency_cm-1": 275, "symmetry": "Eg", "kinetic_energy_and_motion": "Al 97%"}, {"frequency_cm-1": 278, "symmetry": "Eg", "kinetic_energy_and_motion": "Al 97%"}, {"frequency_cm-1": 285, "symmetry": "A1g", "kinetic_energy_and_motion": "Al 100%"}, {"frequency_cm-1": 345, "symmetry": "A1g", "kinetic_energy_and_motion": "Al 96%"}, {"frequency_cm-1": 348, "symmetry": "Eg", "kinetic_energy_and_motion": "Al 97%"}, {"frequency_cm-1": 371, "symmetry": "Eg", "kinetic_energy_and_motion": "Al 98%"}], "optical_modes_by_where_symmetry_allows_them": {"Raman": "4A1g + 10Eg", "infrared": "6A2u + 11Eu", "neither Raman nor infrared": "5A1u + 6A2g"}}, "ground_state": {"method": "r²SCAN", "program": "our DFT code", "energy_above_hull_meV_per_atom": 0, "magnetic_order_without_4f_moments": "none"}, "notes_on_the_results": {"notes": ["In r²SCAN the crystal has no gap, so any laser would be in resonance.", "A separate calculation of its harmonic spectrum, by frozen waves, found no imaginary mode at its own wavevectors."]}, "run_times": {"this_property": ["Our DFT code, r²SCAN DFPT Γ-point phonons with their ground state (22 atoms, 6×6×6 k-mesh): 39 min on 16 vCPUs (Intel Xeon)."]}}